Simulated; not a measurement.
{"formula": "C16H11N3", "space_group": "P-1", "property": "orbital make-up of the electronic states", "method": {"name": "r²SCAN+rVV10, with Löwdin's projections of the states", "program": "our DFT code", "known_error": "In our tests on 61 crystals, our DFT code and VASP agreed within 0.05 eV on a centre and 1 point on a share nine times in ten, but another choice of orbitals often changes a share by 10 to 60% of itself, and typically moves a centre by 0.1 eV, or by 0.3 for an early metal's d and 0.7 for a metal's p."}, "notes": ["Our DFT code projects the states on free atoms' orbitals, made orthogonal by Löwdin's method, and our own script averages over energy, so counts and shares are approximate.", "A shell's centre is the mean energy of the middle 80% of its filled states, over all its element's atoms, and its marks are the means around their 10% and 90% points. Its count includes its share of the bonds, so a formally empty shell has one too.", "Energies are from the valence-band top, and states are counted down to −12 eV. A shell may have gaps between its marks, so its centre is a mean and needn't be a level. Weight in a distant band can pull a mark far out, and the centre too.", "The shares of the highest filled and the lowest empty state are means over any states that are degenerate with them. Those within 0.3 eV can differ, since a flatter band nearby can outweigh that state.", "The rest of the states lies in shells that aren't named, such as most elements' outer s, or in no orbital, as between the atoms."], "caution": "Some of these results are doubtful; see the notes after them.", "values": {"filled_shells": {"C 2p": {"electrons_per_atom": 2.8, "centre_eV": -5.33, "lower_mark_eV": -10.0, "upper_mark_eV": -1.6}, "H 1s": {"electrons_per_atom": 0.7, "centre_eV": -6.5, "lower_mark_eV": -10.4, "upper_mark_eV": -3.6}, "N 2p": {"electrons_per_atom": 3.3, "centre_eV": -5.04, "lower_mark_eV": -10.9, "upper_mark_eV": -2.1}}, "shares_within_0.3_eV_of_the_valence_band_top_percent": {"C 2p": 97, "N 2p": 2, "the rest": 1}, "shares_within_0.3_eV_of_the_conduction_band_bottom_percent": {"C 2p": 95, "N 2p": 1, "the rest": 3}, "shares_of_the_highest_filled_state_percent": {"C 2p": 97, "N 2p": 2, "the rest": 1}, "shares_of_the_lowest_empty_state_percent": {"C 2p": 95, "N 2p": 1, "the rest": 3}}, "structure": {"cell": {"a": 8.393, "b": 8.901, "c": 8.845, "alpha": 62.94, "beta": 76.4, "gamma": 76.71}, "sites": [["C", "2i", 0.0095, 0.2608, 0.0216], ["C", "2i", 0.0217, 0.801, 0.257], ["C", "2i", 0.0253, 0.297, 0.1574], ["C", "2i", 0.0444, 0.8347, 0.3924], ["C", "2i", 0.122, 0.2534, 0.7443], ["C", "2i", 0.1333, 0.7933, 0.9784], ["C", "2i", 0.1424, 0.2852, 0.8796], ["C", "2i", 0.1529, 0.8237, 0.1137], ["C", "2i", 0.1647, 0.352, 0.1559], ["C", "2i", 0.1881, 0.8865, 0.3867], ["C", "2i", 0.2869, 0.3399, 0.8842], ["C", "2i", 0.2973, 0.3715, 0.0188], ["C", "2i", 0.3001, 0.8765, 0.114], ["C", "2i", 0.3146, 0.4212, 0.4891], ["C", "2i", 0.3179, 0.9068, 0.2467], ["C", "2i", 0.4449, 0.2194, 0.4297], ["H", "2i", 0.0544, 0.1779, 0.501], ["H", "2i", 0.0787, 0.7157, 0.7402], ["H", "2i", 0.1738, 0.3851, 0.2571], ["H", "2i", 0.2029, 0.9145, 0.4894], ["H", "2i", 0.2324, 0.8121, 0.8702], ["H", "2i", 0.2677, 0.5432, 0.4931], ["H", "2i", 0.3894, 0.3596, 0.7801], ["H", "2i", 0.3985, 0.8917, 0.0059], ["H", "2i", 0.408, 0.4147, 0.019], ["H", "2i", 0.4306, 0.947, 0.2462], ["H", "2i", 0.4673, 0.8531, 0.6319], ["N", "2i", 0.2523, 0.2769, 0.6028], ["N", "2i", 0.3364, 0.1445, 0.5654], ["N", "2i", 0.4368, 0.3893, 0.3778]], "relaxed_in": "r²SCAN+rVV10", "starting_structure": "a measured one from the Crystallography Open Database"}, "ground_state": {"method": "r²SCAN+rVV10", "program": "our DFT code", "energy_above_hull_meV_per_atom": 217, "magnetic_order": "none"}, "notes_on_the_results": {"notes": ["What a shell has below the lowest energy that is counted, as in the 2s bands of N, O and F, is left out, so its count can be short. That limit may run through a band here, so the marks and centres of H 1s and N 2p may depend on it.", "The remaining notes are on the crystal's structure and ground state.", "In our tests on crystals of molecules, so narrow a gap in r²SCAN+rVV10 was typically 25 to 40% narrower than HSE06's, which may itself be too narrow."]}, "run_times": {"this_property": ["Our DFT code, r²SCAN+rVV10 single point with density of states (60 atoms, 48 k-points, 7×7×7 k-mesh for the density of states): 3.1 min on 16 vCPUs (Intel Xeon)."]}}